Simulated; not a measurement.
{"formula": "YCoGa", "space_group": "Pnma", "property": "altermagnetism and spin splitting", "method": {"name": "r²SCAN", "program": "The DFT code and BoltzTraP2 26.3.1", "known_error": "Its classing of a given order agreed with a second analysis for all 137 antiferromagnets in our tests, and r²SCAN overstated the largest splitting by 40% in the one metal that we set against photoemission (Yang et al., arXiv:2405.12575)."}, "notes": ["A mean splitting is over a k-mesh with points where symmetry allows no splitting, which in our tests made it typically 5% too low, and can hide most of a small one.", "The search can miss an order that alternates from cell to cell, which would be no altermagnet. In our tests on 166 altermagnets that such a search had put below all other sorts of order, a missed one cut that lead by over 25% in a quarter of them, and lay below the altermagnet in two.", "The remaining notes are on the crystal's structure and ground state.", "r²SCAN puts the magnetic metals Cr, Fe and Co too low in energy beside many of their compounds, so one that has been made can seem unstable, most of all where that element is among its competing phases.", "A non-collinear magnetic order, of which none was calculated, may be lower.", "r²SCAN can give a metal moments that are too large, or that the real one lacks, and can choose the wrong order."], "caution": "The crystal's structure or ground state is in some doubt; see the notes after the results.", "structure": {"cell": {"a": 7.214, "b": 4.418, "c": 6.85}, "sites": [["Y", "4c", 0.0206, 0.25, 0.1956], ["Co", "4c", 0.3447, 0.25, 0.9285], ["Ga", "4c", 0.1938, 0.25, 0.6041]], "relaxed_in": "r²SCAN", "starting_structure": "a calculated one from the Materials Project"}, "values": {"is_altermagnet": true, "largest_spin_moment_within_a_sphere_μB": 1.48, "wave_type": "d", "mean_splitting_in_the_top_1_eV_of_filled_states_eV": 0.046, "mean_splitting_in_the_bottom_1_eV_of_empty_states_eV": 0.053, "largest_splitting_in_those_filled_states_eV": 0.343, "largest_spin_polarisation_of_a_current_percent": 16, "is_clearly_below_other_sorts_of_order": null, "best_other_order_less_best_altermagnet_meV_per_magnetic_atom": 12}, "ground_state": {"method": "r²SCAN", "program": "dft", "energy_above_hull_meV_per_atom": 52, "magnetic_order": "antiferromagnetic"}, "notes_on_the_results": {"notes": ["In the calculated order, spins are parallel out to 3.30 Å, and opposed in all of the Co–Co pairs at 4.30 Å and in all at 4.36 Å. The real crystal's pattern can be another.", "It is an altermagnet, of d-wave type. No translation or inversion takes one spin's atoms to the other's, but a twofold screw rotation does. So the two spins' bands are split, with a sign that changes across two surfaces through Γ. Of the orders that were searched, the best that isn't an altermagnet lies 12 meV per Co higher. That compares the best order of each sort on the structure and k-points of the search's rougher runs, and so leaves out what each gains by relaxing.", "The splittings leave out spin–orbit coupling, and are between each band and the same band of the other spin at its k-point. The largest splitting found in the top 1 eV of the filled states is 0.34 eV, between −0.48 and −0.14 eV from the Fermi level, at a point near k = (0.33, 0.36, 0.29). Bands are paired in order of energy, which understates a splitting where they cross. By BoltzTraP2, at 300 K and with one relaxation time for both spins, a current is polarised by up to 16%, one way along [2 0 3] and the other way along [2 0 −3]. Here k is in the reciprocal axes of the conventional cell.", "The remaining notes are on the crystal's structure and ground state.", "Learned potentials relaxed some other structures of this formula and put them higher, and DFT didn't calculate them, so one may still be lower."]}, "run_times": {"this_property": ["BoltzTraP2, band interpolation and Boltzmann transport for one spin (12 atoms, 9 bands, 258 irreducible k-points): 3 s on 16 vCPUs (AMD EPYC)."]}}